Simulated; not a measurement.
{"formula": "CmWN3", "space_group": "Ama2", "property": "band gap", "method": {"name": "HSE06, without phonons or spin–orbit coupling, but for the values that name the coupling", "program": "dft", "known_error": "We have no test on such magnets, and in our tests on four magnetic dioxides of actinides HSE06 missed the measured gap by 0.3 eV on average."}, "notes": ["Whether the gap is direct is judged in the zone of the magnetic cell, which is twice as large as the crystal's primitive cell and folds its bands.", "That is with the moments along c, and is only an estimate, since a magnet's band edges may be other states in the two methods.", "The remaining notes are on the crystal's structure and ground state.", "Nearly all the compounds of Cm from which the hull is built are copies of like elements' compounds, so a missing competing phase is likelier than usual.", "r²SCAN can choose the wrong magnetic order, or give one to a crystal that really has none."], "caution": "The crystal's structure or ground state is in some doubt; see the notes after the results.", "structure": {"cell": {"a": 3.812, "b": 14.601, "c": 5.585}, "sites": [["Cm", "4b", 0.25, 0.1717, 0], ["W", "4b", 0.25, 0.4128, 0.0426], ["N", "4b", 0.25, 0.0548, 0.6197], ["N", "4b", 0.25, 0.3068, 0.2268], ["N", "4b", 0.25, 0.3786, 0.7332]], "relaxed_in": "r²SCAN", "starting_structure": "a guess, made by putting other elements into another crystal's structure, with its cell estimated from like compounds, by learned potentials and a fit to DFT's volumes"}, "values": {"band_gap_eV": 2.39, "gap_type": "indirect", "least_direct_gap_eV": 2.44, "band_gap_with_spin_orbit_eV": 2.19}, "ground_state": {"method": "r²SCAN", "program": "dft", "energy_above_hull_meV_per_atom": 19, "band_gap_eV": 1.53, "band_gap_with_spin_orbit_eV": 1.32, "magnetic_order": "antiferromagnetic"}, "notes_on_the_results": {"notes": ["The gap with spin–orbit coupling is HSE06's, less the 0.20 eV that the coupling takes from the gap in r²SCAN on this structure.", "The remaining notes are on the crystal's structure and ground state.", "The crystal lies 19 meV per atom above another structure of this formula, one built by analogy with a form of YWN₃, in space group C2/c."]}, "run_times": {"this_property": ["HSE06 single point with band energies (20 atoms, 36 k-points, bands at 5 k-points, spin-polarised): 7.6 min on 16 vCPUs (Intel Xeon)."]}}